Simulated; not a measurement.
{"formula": "Cs3AgPb2Br9", "space_group": "P-3m1", "property": "optical response and colour of a metal", "method": {"name": "r²SCAN+rVV10", "program": "dft", "known_error": "In our tests on 21 metals, its reflectance near 633 nm missed the measured one by 4 percentage points in the median, but by 19 to 28 in copper, TiN and AuAl₂, and in an earlier test by 38 in VN."}, "notes": ["The spectrum is that of independent particles, without local fields or spin–orbit coupling. The free electrons' damping isn't calculated, but taken as 0.1 eV. The transitions between bands are smeared by 0.1 eV, and their lifetimes, which would smooth peaks and dips, are left out.", "A reflectance is a flat surface's at normal incidence, and the colour is that of its mirror reflection in daylight. They and ε are means over polarisations. The film is free-standing and has that mean ε, and the sunlight is AM1.5G. The sphere is far smaller than the wavelength, and a value for a range is a mean over photon energy.", "The lowest plasmon is taken as the first energy at which ε₁ rises through zero with an ε₂ under 2, or under 5 if that zero is sharp. The strongest peak of energy loss can lie far higher. Over 8 eV ε₁ often grazes zero, so the plasmon can be many eV wide, and another zero could have counted. Its energy hasn't been tested against measurement."], "caution": "The crystal's structure or ground state is in some doubt; see the notes after the results.", "structure": {"cell": {"a": 8.027, "c": 9.845}, "sites": [["Cs", "1a", 0, 0, 0], ["Cs", "2d", "1/3", "2/3", 0.3375], ["Ag", "1b", 0, 0, 0.5], ["Pb", "2d", "1/3", "2/3", 0.8179], ["Br", "3e", 0.5, 0, 0], ["Br", "6i", 0.1606, 0.8394, 0.6597]], "relaxed_in": "r²SCAN+rVV10", "starting_structure": "a calculated one from the Alexandria database"}, "values": {"unscreened_plasma_energy_of_free_electrons_eV": 1.75, "polarisation_of_plasmon_and_onset": "none, as they are those of the mean ε", "lowest_plasmon_eV": 14.73, "interband_onset_eV": null, "reflectance_percent": {"450 nm": 12, "550 nm": 9, "633 nm": 7, "650 nm": 7}, "permittivity_at_633_nm": {"ε1": 3.0, "ε2": 0.59}, "interband_ε2": {"0.5 eV": 1.9, "0.75 eV": 2.9, "1 eV": 4.8, "1.25 eV": 1.7, "1.5 eV": 0.78, "2 eV": 0.49, "3 eV": 1.2, "5 eV": 2.2}, "colour_CIELAB": {"L*": 37, "a*": 0, "b*": -9, "C*": 9}, "sunlight_absorbed_by_an_opaque_piece_percent": 85, "daylight_through_a_10_nm_film_percent": 93, "width_of_hyperbolic_range_eV": 0.0, "absorption_of_a_small_sphere_in_water_um2_per_um3": {"400 to 700 nm": 3.1, "700 to 1350 nm": 9.4}, "mean_interband_ε2_from_800_to_2500_nm": 2.5}, "ground_state": {"method": "r²SCAN+rVV10", "program": "dft", "energy_above_hull_meV_per_atom": 27, "magnetic_order": "none"}, "notes_on_the_results": {"notes": ["The free electrons' plasma energy is 1.75 eV (1.7 across c and 1.8 along c). The mean ε₁ first rises through zero at 0.70 eV, but with an ε₂ of 3.5 that is too damped to count as a plasmon. With such a loss a zero counts only if its width is under a fifth of its energy, and this one's width is 0.44 eV. The lowest zero that is sharp, or has little loss, is the plasmon at 14.73 eV. By axis, the lowest plasmons are: 1.26 eV (a zero at 0.66 eV is too damped) across c and none under 8 eV (a zero at 0.78 eV is too damped) along c.", "Up to 8 eV, the mean ε₂ of the transitions between bands has local peaks of 4.8 at 1.0 eV and 4.5 at 4.4 eV. It is already over 1 at 0.3 eV, the lowest energy that is looked at, so no onset is given. But it falls under 1 higher up. Counting only energies below 5 eV, it stays there longest from 1.43 eV, and that stretch ends at 2.96 eV. A clear window, in which it stays under 1 just above the plasmon, is looked for only where the plasmon lies under 5 eV.", "Between 0.5 and 5 eV, a small sphere of it in water absorbs with its most prominent peak at 1.16 eV, where its cross-section for each volume is 21 μm² per μm³ and ε is −1.2 + 2.7i for the polarisation that absorbs most. By 5 eV that cross-section has risen further, to 29. The sphere's plasmon needs ε₁ near −3.5 and a small ε₂.", "From 1.03 eV to 1.25 eV, ε₁ is negative for one polarisation and positive for another, and that is the widest of several such stretches. But to count as hyperbolic it has to be larger in size than ε₂ in both, and no such range is 0.05 eV wide. Within that stretch it comes nearest at 1.16 eV, where ε is −1.2 + 2.7i across c and 1.4 + 3.1i along c.", "The remaining notes are on the crystal's structure and ground state.", "The ground state's Fermi level lies about 0.3 eV below a gap of about 2.4 eV, with 1 hole between them for every 15 atoms.", "In our runs, under 1% of the halogen-rich crystals that began from a measured structure were metals without moments. So the real crystal may distort, split its valences or take moments, and have a gap, though HSE06 seldom opened one in such a metal's own structure."]}, "run_times": {"this_property": ["r²SCAN+rVV10 single point with independent-particle optics (15 atoms, 144 k-points, 214 bands, k·p interpolation between the k-points): 59 s on 16 vCPUs (Intel Xeon)."]}}